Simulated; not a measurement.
{"formula": "C5H8O5", "space_group": "C2", "property": "refractive index and optical absorption", "method": {"name": "r²SCAN+rVV10 by independent particles, moved to HSE06's gap, without excitons, local fields, phonons or spin–orbit coupling", "program": "dft", "known_error": "In our tests on three crystals of molecules or rare-gas atoms the refractive index was 6 to 9% too high, partly because their relaxed cells are denser than the measured ones."}, "notes": ["The onsets rest on HSE06's gap, which is too narrow in such crystals, and leave out excitons, which lower a real edge and so take back much of that error, or reverse it. In our two tests, that gap lay 0.3 and 0.4 eV above the measured edge of absorption.", "The remaining notes are on the crystal's structure and ground state.", "In a crystal of molecules, the gap in r²SCAN+rVV10 was typically 35 to 45% narrower than by G₀W₀ in our tests."], "values": {"refractive_index_at_long_wavelengths": 1.55, "electronic_permittivity": 2.41, "refractive_index_at_589_nm": 1.57, "refractive_index_at_589_nm_by_polarisation": {"along b": 1.53, "at 38° from a": 1.58, "at 48° from c": 1.58}, "birefringence_at_long_wavelengths": 0.051, "birefringence_at_589_nm": 0.052, "abbe_number": 67, "onset_of_direct_absorption_at_1_per_μm_eV": 6.58, "onset_above_band_gap_eV": 0.22, "onset_of_direct_absorption_at_10_per_μm_eV": 7.71, "direct_absorption_at_589_nm_per_μm": 0, "efficiency_of_an_ideal_solar_cell_0.5_μm_thick_by_direct_absorption_percent": 0.0}, "structure": {"cell": {"a": 22.403, "b": 4.074, "c": 6.942, "beta": 100.18}, "sites": [["C", "4c", 0.0749, 0, 0.3446], ["C", "4c", 0.0868, 0.7012, 0.0627], ["C", "4c", 0.1045, 0.115, 0.5481], ["C", "4c", 0.1693, 0.2272, 0.5527], ["C", "4c", 0.202, 0.2993, 0.7556], ["H", "4c", 0.0339, 0.2857, 0.643], ["H", "4c", 0.0495, 0.5356, 0.0746], ["H", "4c", 0.0705, 0.9026, 0.9646], ["H", "4c", 0.1045, 0.8989, 0.6427], ["H", "4c", 0.1237, 0.5713, 0.0138], ["H", "4c", 0.1707, 0.4417, 0.4597], ["H", "4c", 0.1953, 0.0348, 0.4953], ["H", "4c", 0.2336, 0.072, 0.1047], ["O", "4c", 0.0224, 0.0552, 0.2719], ["O", "4c", 0.0714, 0.3752, 0.6107], ["O", "4c", 0.1122, 0.8287, 0.2549], ["O", "4c", 0.1914, 0.1551, 0.9012], ["O", "4c", 0.2442, 0.5242, 0.759]], "relaxed_in": "r²SCAN+rVV10", "starting_structure": "a measured one from the Crystallography Open Database"}, "ground_state": {"method": "r²SCAN+rVV10", "program": "dft", "energy_above_hull_meV_per_atom": 172, "magnetic_order": "none"}, "notes_on_the_results": {"notes": ["Every transition is moved up by 1.37 eV, which makes the least direct gap 6.36 eV, as in HSE06. That is also its band gap, to within 0.02 eV.", "The transition across r²SCAN+rVV10's least direct gap, at Γ, is weak: its Kane energy 2|p|²/m is 0.04 eV, as a mean over polarisations. The first transition at that point whose mean Kane energy is 1 eV or more lies 2.39 eV higher.", "Some polarisation reaches 1 per μm at 6.50 eV, and at 6.76 eV all of them do, a spread of 0.26 eV.", "Up to 13 eV, the mean ε₂, smoothed, has peaks of 1.9 at 8.3 eV and 1.5 at 10.2 eV."]}, "run_times": {"this_property": ["HSE06 single point with band energies (36 atoms, 25 k-points, bands at 2 k-points): 77 s on 16 vCPUs (Intel Xeon).", "r²SCAN+rVV10 single point with independent-particle optics, 2 runs (36 atoms, 60 k-points): 24 s (1 k-point for the optics, 56 empty bands) and 2.5 min (81 empty bands) on 16 vCPUs (Intel Xeon).", "Together these used 66 vCPU-minutes."]}}